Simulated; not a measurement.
{"formula": "Zn3In2Se6", "space_group": "R3", "property": "point defect", "of": {"defect": "interstitial Se"}, "method": {"name": "r²SCAN+rVV10 supercell at one k-point, searched from several starting structures in PBEsol, corrected for its size, and set against HSE06's band edges", "program": "VASP 6.6.1, with our DFT code for the band edges and the permittivity, and pydefect 0.10.1 for the correction"}, "notes": ["Charges from +4 to −2 were calculated, in a supercell of 55 atoms whose images lie 10.4 Å apart. There, at one mean-value k-point, away from Γ, VASP relaxed 24 defect structures with PBEsol, and then, with r²SCAN+rVV10, the best at each charge that the defect held. A relaxation stops, often at its first step in the second functional, once it is predicted to gain under 4 meV more in the first or 8 meV in the second, and that gain is counted. One that runs out of steps may have up to 50 meV left. The size correction (after Kumagai and Oba) uses a static permittivity of 9.7 to 11.1 by axis.", "The remaining notes are on the crystal's structure and ground state.", "The gap in r²SCAN+rVV10 is typically 20 to 30% too narrow, by our tests."], "caution": "Some of these results are doubtful; see the notes after them.", "structure": {"cell": {"a": 6.956, "c": 19.848}, "sites": [["Zn", "9b", 0.0016, 0.3139, 0], ["In", "3a", 0, 0, 0.1632], ["In", "3a", 0, 0, 0.4964], ["Se", "3a", 0, 0, 0.2957], ["Se", "3a", 0, 0, 0.6279], ["Se", "3a", 0, 0, 0.9503], ["Se", "9b", 0.0363, 0.3699, 0.456]], "relaxed_in": "r²SCAN+rVV10", "starting_structure": "a calculated one, made by putting other elements into a structure from the Materials Project or the Crystallography Open Database and relaxing it with the learned potential PET-OMat"}, "values": {"host_band_gap_eV": 1.88, "stable_charges": [2, 1, 0], "transition_levels": [{"charges": "+2/+1", "above_valence_band_eV": 0.43, "below_conduction_band_eV": 1.46}, {"charges": "+1/0", "above_valence_band_eV": 0.58, "below_conduction_band_eV": 1.3}], "formation_energy_with_fermi_level_at_valence_band_top_eV": {"+3": 1.31, "+2": 0.78, "+1": 1.21, "0": 1.79, "-1": 4.62, "-2": 6.48}, "formation_energy_with_fermi_level_in_mid_gap_eV": 1.79, "growth_for_these_energies": {"favours_the_defect": "most", "chemical_potentials_from_elements_at_0_K_eV": {"Se": 0.0}, "in_equilibrium_with": ["the phases into which the crystal would decompose, in its place", "elemental Se"]}, "opposite_growth": {"chemical_potentials_from_elements_at_0_K_eV": {"Se": -0.89}, "in_equilibrium_with": ["the phases into which the crystal would decompose, in its place", "solid ZnSe from the Materials Project", "solid ZnIn₂Se₄ from the Materials Project", "solid InSe from the Materials Project"], "adds_to_formation_energy_eV": 0.89}, "unpaired_electrons": {"+2": 0, "+1": 1, "0": 0}, "capture_of_a_carrier": {"charge_before": 1, "captures": "electron", "zero_phonon_line_eV": 1.3, "relaxation_energy_eV": 0.41, "mean_phonon_energy_meV": 15, "huang_rhys_factor": 27.2, "classical_barrier_to_nonradiative_capture_eV": 0.48, "emission_peak_if_radiative_eV": 0.89, "emission_width_at_300_K_eV": 0.35}}, "ground_state": {"method": "r²SCAN+rVV10", "program": "our DFT code", "energy_above_hull_meV_per_atom": 19, "magnetic_order": "none"}, "notes_on_the_results": {"notes": ["Aligned by the mean electrostatic potential, HSE06's valence-band top lies 0.30 eV below r²SCAN+rVV10's, and its conduction-band bottom 0.20 eV above r²SCAN+rVV10's, whose gap is 1.38 eV with the supercell's settings. Unless it is said below, a deep level stays put while those edges move, so its depth changes by that edge's shift.", "No negative state was found to be stable in the gap (though the crossing (0/−2) lies only 0.46 eV inside the conduction band).", "At a charge of 0, it has 2 Se at 2.38 to 2.87 Å and 1 Zn at 2.42 Å, and one Se atom has moved 1.2 Å away from it. At a charge of +1, with one unpaired electron and 50% of the atoms' spin on one Se, it has 2 Se at 2.40 to 2.70 Å and 1 Zn at 2.69 Å, and one Se atom has moved 0.8 Å away from it. At a charge of +2, it has 3 Se at 2.52 to 2.59 Å.", "These energies put the crystal 19 meV per atom above its competing phases of other formulas, which is within the functional's error, so it is taken as level with them, which narrows the chemical potentials' range or fixes them.", "At a charge of +1 the defect can capture an electron from the conduction-band bottom, which frees 1.30 eV. The atoms then move, by 7.3 amu^½ Å in mass-weighted distance, and give 0.41 eV to phonons, so the emission peaks at 0.89 eV. Of that relaxation, 0.08 eV is the correction for the cell's size, mostly for the ions' polarisation beyond it. The motion and its forces are only those within the cell. By the forces that set off that motion, the phonons' mean energy is 15 meV, and so the Huang–Rhys factor is 27. That makes the band 0.18 eV wide at half its height in the cold, and 0.35 eV at 300 K. The two states' parabolas cross 0.48 eV up, which is the classical barrier to capture without light. Any error in HSE06's gap passes into these energies. Stiff modes rule the phonons' mean energy, so the Huang–Rhys factor is a lower bound. In our tests in GaN, this method's emission peaks were 0.15 to 0.9 eV too low.", "With the Fermi level at the valence-band top, the formation energy is 2.15 eV at a charge of +4. By these runs that charge is never stable, and in a larger cell the defect may not keep it.", "The size correction reaches 1.8 eV, so the energy at a charge of +3 is less sure. The charge +1 is stable by only 0.08 eV, which is within this method's error, so it may not be stable at all. Each charge's spin was chosen at a k-point that splits degenerate levels, and in PBEsol unless another came close there, so a higher one may be the true one. Only its likeliest places were calculated, so a lower one may have been missed. Only the nearest neighbours are listed, so longer bonds may be left out."], "on_the_method": {"known_error": "This sort of defect wasn't checked systematically, but donors' levels deeper than 0.1 eV were 0.4 eV from measured ones on average, and anion vacancies' 0.6 eV; formation energies were 0.5 eV off for Schottky and Frenkel pairs, nearly all in halides, and a like calculation of neutral oxygen vacancies was 0.8 eV off."}}, "run_times": {"this_property": ["Our DFT code, r²SCAN single point, 2 runs (11 atoms): 11 s (50 k-points) and 24 s (162 k-points) on 4 vCPUs (AMD EPYC).", "Our DFT code, r²SCAN single point with band energies, 4 runs (11 atoms): from 11 s (50 k-points, bands at 3 k-points) to 28 s (81 k-points, bands at 4 k-points) on 4 vCPUs, summing to 77 s.", "Our DFT code, HSE06 single point (11 atoms, 4×4×4 k-mesh): 53 s on 16 vCPUs (AMD EPYC).", "Our DFT code, r²SCAN DFPT Γ-point phonons, permittivity and Born charges with their ground state (11 atoms, 98 k-points, further k-points of its own for the field's response): 72 s on 16 vCPUs (AMD EPYC).", "pydefect, finite-size charge corrections, 26 runs: 2 to 4 s each on 4 vCPUs, summing to 75 s.", "Its runs, timed or not, include those on the perfect crystal, and any on an element, but not those behind its hull of competing phases."]}}